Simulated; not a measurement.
{"formula": "La2ScVO6", "space_group": "P2_1/c", "property": "refractive index and optical absorption", "method": {"name": "r²SCAN+U by independent particles, moved to HSE06's gap, without excitons, local fields, phonons or spin–orbit coupling", "program": "dft", "known_error": "We have no test on magnets, and in our tests on 54 other crystals with direct gaps over 1.2 eV, it missed the refractive index measured below the gap by 3% on average."}, "notes": ["The onsets share the error of HSE06's gap. In our tests on seven magnetic oxides of Ti or V, HSE06's gap was 0.9 to 2.2 eV wider than the measured one.", "Coordinates of k are in the reciprocal axes of the conventional cell.", "The remaining notes are on the crystal's structure and ground state.", "In our tests on oxides, the gap in r²SCAN with a U missed measured ones by 0.5 eV on average, and was about as often too wide as too narrow.", "r²SCAN+U can choose the wrong magnetic order, or give one to a crystal that really has none."], "caution": "Some of these results are doubtful; see the notes after them.", "values": {"refractive_index_at_long_wavelengths": 2.1, "electronic_permittivity": 4.41, "refractive_index_at_589_nm": 2.15, "refractive_index_at_589_nm_by_polarisation": {"at 47° from c": 2.11, "along b": 2.16, "at 12° from a": 2.17}, "birefringence_at_long_wavelengths": 0.058, "birefringence_at_589_nm": 0.064, "abbe_number": 32, "onset_of_direct_absorption_at_1_per_μm_eV": 3.13, "onset_above_band_gap_eV": 0.25, "onset_of_direct_absorption_at_10_per_μm_eV": 4.59, "direct_absorption_at_589_nm_per_μm": 0, "efficiency_of_an_ideal_solar_cell_0.5_μm_thick_by_direct_absorption_percent": 1.9}, "structure": {"cell": {"a": 5.589, "b": 5.654, "c": 9.8, "beta": 124.58}, "sites": [["La", "4e", 0.2582, 0.0412, 0.7506], ["Sc", "2a", 0, 0, 0], ["V", "2d", 0.5, 0, 0.5], ["O", "4e", 0.1644, 0.0233, 0.2508], ["O", "4e", 0.2592, 0.7026, 0.0451], ["O", "4e", 0.3437, 0.2131, 0.0451]], "relaxed_in": "r²SCAN+U (U = 1 eV on V)", "starting_structure": "a calculated one from the Alexandria database"}, "ground_state": {"method": "r²SCAN+U", "program": "dft", "energy_above_hull_meV_per_atom": 5, "magnetic_order": "antiferromagnetic"}, "notes_on_the_results": {"notes": ["Every transition is moved up by 1.55 eV, which makes the least direct gap 2.96 eV, as in HSE06. The band gap in HSE06 is 2.88 eV, and without phonons nothing is absorbed between the two.", "The transition across r²SCAN+U's least direct gap, at the zone-boundary point k = (0, 0, 0.5), is forbidden or nearly so: its Kane energy 2|p|²/m is under 0.01 eV. No transition at that point up to 3.0 eV higher has a mean Kane energy of 1 eV.", "Some polarisation reaches 1 per μm at 3.06 eV, and each has done so by 4.33 eV. But they don't all reach it at once until 4.54 eV.", "Up to 10 eV, the mean ε₂, smoothed, has 5 peaks, of which the lowest in energy and the most prominent are 0.19 at 3.3 eV, 1.2 at 5.3 eV, 6.3 at 7.6 eV and 6.5 at 9.7 eV.", "Sunlight (AM1.5G) offers 2.6 mA/cm² above the band gap of 2.88 eV, of which a film 500 nm thick on a mirror, with no reflection at its front, absorbs 0.8 by direct transitions. With only the radiative loss of a perfect absorber with that gap, a film's efficiency would be 1.9%. That is as uncertain as the absorption near the edge.", "The shift exceeds the gap that it corrects, so the strength of the absorption near the edge is uncertain. Where that absorption is strong, the index is uncertain too, even at long wavelengths. In a magnet one shift for all transitions is crude, and those within an ion's own shell, which colour many such crystals, are missing. r²SCAN+U misplaces the f levels of La, so the transitions from or to them are unreliable."]}, "run_times": {"this_property": ["HSE06 single point with band energies (20 atoms, 36 k-points, bands at 7 k-points, spin-polarised): 94 s on 16 vCPUs (AMD EPYC).", "r²SCAN+U single point with independent-particle optics, 2 runs (20 atoms, 150 k-points, spin-polarised): 1.7 min (1 k-point for the optics, 94 empty bands) and 71 min (125 empty bands) on 16 vCPUs (AMD EPYC).", "Together these used 20 vCPU-hours."]}}